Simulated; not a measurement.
{"formula": "Mg2Fe3Sb", "space_group": "R-3m", "property": "electric field gradients and quadrupole couplings", "method": {"name": "r²SCAN", "program": "dft", "known_error": "In our tests on 74 crystals, none a known magnet or with a U, 83 quadrupole couplings lay typically 10% from the measured ones, but small ones can be far off, and in four salts with nearly degenerate d orbitals Fe's Mössbauer splittings were mostly 1.6 to 3 times too large."}, "notes": ["The gradients are for atoms at rest. Vzz is the tensor's principal value of largest size. A coupling is the size of eQVzz/h, for the isotope's tabulated quadrupole moment Q (Stone, IAEA, INDC(NDS)-0833, 2021).", "Spin–orbit coupling is left out, which can move the gradients at and beside Sb. In our tests it moved some heavy elements' by next to nothing, and Bi's in Bi₂Se₃ by over half.", "The gradients are those of the magnetic state, whose order, uneven filling of the orbitals or slight distortion can give a site a gradient or an asymmetry that the structure's symmetry forbids. Where it makes a site's atoms differ, the largest is given. An NQR line leaves out the hyperfine field of that order, which would split it.", "The remaining notes are on the crystal's structure and ground state.", "r²SCAN puts the magnetic metals Cr, Fe and Co too low in energy beside many of their compounds, so one that has been made can seem unstable, most of all where that element is among its competing phases.", "r²SCAN can give a metal moments that are too large, or that the real one lacks, and can choose the wrong order."], "caution": "Some of these results are doubtful; see the notes after them.", "values": {"sites": {"Mg": {"Vzz_1e21_V_per_m2": -0.91, "asymmetry": 0.0, "isotope": "25Mg", "quadrupole_coupling_size_MHz": 4.38, "highest_NQR_line_MHz": 1.31}, "Fe": {"Vzz_1e21_V_per_m2": -7.13, "asymmetry": 0.28}, "Sb": {"Vzz_1e21_V_per_m2": -13.0, "asymmetry": 0.0, "Vzz_axis": "along c", "isotope": "121Sb", "quadrupole_coupling_size_MHz": 171, "highest_NQR_line_MHz": 51.4}}}, "structure": {"cell": {"a": 5.152, "c": 12.735}, "sites": [["Mg", "6c", 0, 0, 0.3793], ["Fe", "9d", 0.5, 0, 0.5], ["Sb", "3a", 0, 0, 0]], "relaxed_in": "r²SCAN", "starting_structure": "a guess, made by putting other elements into a structure that a learned potential had relaxed, and scaling its cell"}, "ground_state": {"method": "r²SCAN", "program": "dft", "energy_above_hull_meV_per_atom": 284, "magnetic_order": "antiferromagnetic"}, "notes_on_the_results": {"notes": ["By Löwdin's projections, Sb's p orbital along the axis of Vzz holds 1.35 electrons, and the two across it 1.40 each on average. These counts move charge from anions to cations, so they compare only between sites with like neighbours, and to about 0.03 electron. In our tests an imbalance of under 0.2 electron followed the gradient poorly.", "At Mg and Fe, a coarser mesh of k-points may change the gradient by up to a quarter, or by 0.04 × 10²¹ V/m² where it is small."]}, "run_times": {"this_property": ["r²SCAN single point with electric field gradients, 2 runs (12 atoms, spin-polarised): 15 s (500 k-points) and 38 s (1,323 k-points) on 16 vCPUs (AMD EPYC).", "r²SCAN single point (12 atoms, 500 k-points, spin-polarised): 19 s on 16 vCPUs (AMD EPYC).", "Together these used 19 vCPU-minutes."]}}